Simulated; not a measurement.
{"material": "amorphous B₄₉H₂₈C₂₃ at 1.775 g/cm³", "family": "covalent amorphous films", "design": {"base": "B", "second": "C", "second_percent": 23, "third": "H", "third_percent": 28, "fourth": null, "fourth_percent": 0, "packing": 77}, "nominal_atomic_percent": {"B": 49.0, "C": 23.0, "H": 28.0}, "method": "One cell of this glass, which learned potentials quenched from the melt and DFT then relaxed. One cell's values scatter about the glass's. Springs hindered gas molecules from forming while it was hot, and where there is Si they also hinder any O from bonding to C or H. The density is an input. So fast a quench leaves far more dangling bonds than a real film has, and the composition may really crystallise or unmix. VASP then calculated the cells in r²SCAN+rVV10 at one k-point, without spin. A cell counts as relaxed if no force is over 0.15 eV/Å. A learned potential proposes how the ions follow a strain or a field, and directions in which it slides are pinned. That can leave one cell's modulus a fifth too high. The moduli are Voigt's averages, an upper bound. Neighbours are counted within 0.4 Å of the sum of their covalent radii but not across four-membered rings, and their means are over the atoms other than hydrogen. The mean bond length averages each kind of bond's median, and leaves out bonds to hydrogen. The formation energy is from the elements' crystals and molecules, whose runs had their own cutoff and k-meshes, with no correction. The electrons' responses are plain r²SCAN's. The spectrum is of independent electrons on a finer mesh, with the empty bands raised by HSE06's shift. The index is at 633 nm, from ε∞ in a finite field, with that spectrum's dispersion. A defect's absorption can pull a cell's index below √ε∞.", "check_against_measurements": {"summary": "Against measurements on deposited films, at their measured densities, this method's mean error, and its root-mean-square error in a change, were: Young's modulus 15% high and 31% (9 cases, and 4 with no value); index 31% high and 76% (10 cases, and 7 with no value); dielectric constant κ 4% low and 23% (13 cases, and 1 with no value). Over amorphous materials of all sorts, they were 1% high and 2% for 50 bond lengths, and 1% high and 13% for 53 coordination numbers. The index did no better than predicting no change. No formation energy or thermal conductivity was compared.", "properties": {"Young's modulus": {"bar": "missed, with an error in a change of 31%, against a bar of 22% and 143% for predicting no change", "least_change_taken_as_resolved": "37%"}, "dielectric constant κ": {"bar": "missed, with an error in a change of 23%, against a bar of 15% and 40% for predicting no change", "least_change_taken_as_resolved": "27%"}, "mean bond length": {"bar": "missed, with an error in a change of 2.7% among films, against a bar of 2% and 22% for predicting no change", "least_change_taken_as_resolved": "4%"}, "mean coordination number": {"bar": "missed, with an error in a change of 13% (15% among films), against a bar of 10% and 69% for predicting no change", "least_change_taken_as_resolved": "17%"}}, "failed": {"refractive index": "an error in a change of 76%, against a bar of 3.5% and 18% for predicting no change"}}, "atoms_in_the_cell": {"B": 61, "C": 29, "H": 35}, "density_g_per_cm3": 1.775, "youngs_modulus_gpa": 165.453, "mean_coordination": 4.844, "mean_bond_length_angstrom": 1.706, "formation_energy_ev_per_atom": 0.112, "pressure_gpa": 0.607, "bulk_modulus_gpa": 108.494, "shear_modulus_gpa": 66.403, "hse06_gap_between_levels_at_gamma_ev": 0.394, "failures": ["It gave no response to a field. Its gap in r²SCAN is under 0.25 eV, which is too narrow for a finite field."], "structure_from_the_learned_potential": {"cubic_cell_side_angstrom": 9.919, "positions_angstrom": {"B": [[0.302, 1.836, 5.257], [9.037, 4.84, 1.717], [4.033, 3.743, 7.812], [8.22, 5.353, 8.656], [5.043, 6.256, 6.965], [0.443, 0.508, 0.245], [5.856, 7.534, 2.875], [7.037, 0.71, 2.874], [9.432, 6.117, 2.649], [8.202, 4.846, 3.245], [5.626, 5.525, 9.745], [5.832, 7.72, 7.669], [4.225, 0.036, 2.855], [8.517, 1.997, 6.119], [6.625, 6.657, 6.371], [6.814, 7.08, 4.706], [2.275, 5.934, 2.007], [6.262, 4.937, 6.494], [7.743, 5.898, 1.97], [1.438, 7.495, 1.591], [8.104, 1.667, 8.472], [6.285, 7.209, 9.699], [1.335, 3.436, 7.287], [3.035, 0.726, 9.858], [7.222, 9.656, 6.854], [0.753, 5.499, 9.518], [7.688, 7.267, 7.625], [7.297, 5.738, 0.299], [4.351, 2.993, 0.614], [8.282, 7.491, 3.145], [6.211, 2.616, 9.863], [6.715, 0.224, 4.516], [6.155, 8.514, 4.215], [5.556, 1.012, 2.003], [7.388, 4.158, 7.634], [7.198, 8.76, 2.727], [3.191, 7.324, 1.204], [1.841, 4.654, 0.795], [6.014, 8.192, 1.205], [2.382, 5.304, 9.094], [5.012, 9.679, 4.616], [6.725, 9.785, 1.386], [4.612, 9.375, 6.279], [7.079, 6.15, 3.44], [5.426, 4.901, 8.046], [0.649, 5.855, 1.321], [4.863, 6.723, 8.669], [4.98, 9.591, 1.076], [8.875, 9.076, 8.797], [7.868, 5.586, 6.845], [4.452, 8.298, 3.639], [6.799, 4.277, 9.28], [3.301, 5.583, 0.678], [5.492, 1.151, 3.718], [3.276, 6.86, 9.378], [5.075, 3.898, 9.319], [1.979, 8.124, 0.047], [0.47, 7.174, 0.102], [7.546, 0.533, 0.078], [1.61, 6.856, 8.738], [0.695, 9.914, 2.968]], "C": [[8.538, 3.696, 4.07], [7.888, 6.886, 9.268], [8.971, 0.636, 9.358], [1.896, 3.047, 1.008], [2.954, 2.294, 0.232], [6.638, 1.33, 9.001], [0.408, 7.006, 4.917], [1.753, 9.734, 9.622], [0.45, 0.444, 4.463], [7.318, 0.94, 5.858], [9.814, 7.389, 3.559], [1.526, 2.658, 5.909], [4.586, 4.755, 0.778], [2.584, 4.328, 7.833], [4.398, 9.907, 9.534], [4.457, 8.182, 1.954], [5.402, 0.516, 8.452], [9.793, 3.601, 7.913], [0.464, 1.026, 1.759], [5.574, 2.427, 1.387], [8.378, 8.674, 7.352], [0.923, 8.315, 2.848], [9.637, 4.714, 8.712], [1.036, 2.399, 1.852], [8.95, 7.835, 9.795], [5.752, 9.291, 7.361], [9.027, 2.813, 4.801], [3.127, 9.078, 6.592], [8.485, 2.91, 7.495]], "H": [[5.942, 4.303, 5.54], [2.96, 8.485, 7.48], [0.57, 3.016, 2.613], [2.646, 8.578, 5.757], [9.386, 9.872, 4.575], [1.814, 3.455, 5.205], [1.112, 9.764, 5.088], [8.768, 5.35, 6.136], [6.45, 1.581, 6.082], [9.653, 6.343, 5.436], [9.62, 1.301, 6.331], [4.86, 1.258, 7.855], [9.22, 8.689, 6.654], [1.378, 6.507, 4.824], [8.65, 8.185, 0.866], [2.615, 5.017, 6.964], [9.332, 1.212, 2.046], [2.502, 5.632, 3.134], [9.138, 3.801, 1.179], [5.957, 3.139, 2.118], [2.624, 0.124, 6.715], [4.097, 8.94, 9.149], [0.571, 7.878, 5.545], [3.094, 0.418, 2.804], [2.426, 2.031, 5.934], [1.719, 9.719, 8.522], [7.886, 1.525, 2.772], [2.776, 2.55, 9.086], [4.374, 2.837, 7.124], [5.106, 4.722, 1.728], [1.807, 8.26, 3.5], [5.231, 2.25, 4.091], [4.071, 6.29, 6.28], [1.3, 7.113, 7.62], [3.665, 7.591, 4.177]]}}, "structure_relaxed_by_dft": {"cubic_cell_side_angstrom": 9.919, "positions_angstrom": {"B": [[0.314, 1.878, 5.26], [9.141, 4.9, 1.917], [3.956, 3.747, 7.739], [8.182, 5.202, 8.691], [5.02, 6.225, 6.926], [0.506, 0.459, 0.295], [5.99, 7.57, 2.726], [7.044, 0.792, 2.814], [9.191, 6.289, 2.707], [8.141, 4.969, 3.348], [5.563, 5.514, 9.679], [5.802, 7.693, 7.694], [4.267, 0.029, 2.901], [8.552, 1.93, 6.156], [6.644, 6.599, 6.4], [6.747, 7.012, 4.794], [2.28, 5.926, 2.023], [6.205, 4.882, 6.528], [7.619, 5.708, 1.868], [1.475, 7.492, 1.638], [8.162, 1.609, 8.568], [6.207, 7.205, 9.572], [1.301, 3.41, 7.336], [3.005, 0.748, 9.826], [7.233, 9.595, 6.826], [0.717, 5.484, 9.575], [7.7, 7.233, 7.659], [7.204, 5.759, 0.234], [4.298, 2.998, 0.569], [8.558, 7.972, 3.203], [6.074, 2.65, 9.818], [6.776, 0.237, 4.461], [6.317, 8.482, 4.177], [5.5, 1.022, 1.994], [7.398, 4.059, 7.633], [7.287, 8.907, 2.751], [3.216, 7.278, 1.195], [1.822, 4.669, 0.826], [5.988, 8.217, 1.03], [2.344, 5.305, 9.112], [5.092, 9.646, 4.583], [6.692, 9.804, 1.331], [4.634, 9.39, 6.204], [6.99, 6.199, 3.308], [5.278, 4.911, 8.038], [0.635, 5.891, 1.389], [4.769, 6.71, 8.615], [4.953, 9.601, 1.04], [8.857, 9.033, 8.817], [7.85, 5.463, 6.865], [4.586, 8.259, 3.577], [6.717, 4.255, 9.221], [3.279, 5.575, 0.668], [5.52, 1.165, 3.709], [3.23, 6.85, 9.363], [5.023, 3.901, 9.311], [1.991, 8.101, 0.05], [0.463, 7.17, 0.16], [7.601, 0.608, 0.052], [1.561, 6.839, 8.762], [0.804, 0.033, 2.981]], "C": [[8.474, 3.78, 4.188], [7.898, 6.84, 9.212], [9.015, 0.622, 9.411], [1.861, 3.063, 1.02], [2.886, 2.288, 0.206], [6.545, 1.35, 9.038], [0.498, 6.955, 4.933], [1.756, 9.698, 9.605], [0.504, 0.508, 4.451], [7.359, 0.901, 5.866], [9.88, 7.524, 3.646], [1.495, 2.735, 5.907], [4.561, 4.743, 0.754], [2.527, 4.316, 7.856], [4.36, 0.004, 9.499], [4.544, 8.105, 1.879], [5.404, 0.5, 8.402], [9.806, 3.492, 8.027], [0.534, 0.999, 1.771], [5.487, 2.435, 1.396], [8.388, 8.648, 7.366], [1.047, 8.371, 2.889], [9.602, 4.624, 8.807], [1.019, 2.415, 1.869], [8.919, 7.812, 9.808], [5.769, 9.264, 7.346], [8.954, 2.854, 4.863], [3.135, 9.157, 6.537], [8.488, 2.844, 7.522]], "H": [[5.865, 4.281, 5.557], [2.937, 8.526, 7.4], [0.523, 2.994, 2.64], [2.623, 8.728, 5.674], [9.462, 9.889, 4.579], [1.787, 3.541, 5.211], [1.171, 9.856, 5.108], [8.808, 5.316, 6.204], [6.483, 1.55, 6.051], [9.69, 6.36, 5.469], [9.657, 1.291, 6.348], [4.873, 1.258, 7.815], [9.268, 8.678, 6.704], [1.386, 6.347, 4.736], [8.571, 8.12, 0.882], [2.575, 4.995, 6.971], [9.393, 1.122, 2.09], [2.567, 5.595, 3.133], [9.27, 3.841, 1.411], [5.888, 3.145, 2.116], [2.669, 0.219, 6.712], [4.066, 8.955, 9.101], [0.802, 7.782, 5.578], [3.116, 0.339, 2.853], [2.411, 2.122, 5.936], [1.679, 9.673, 8.504], [7.862, 1.638, 2.647], [2.688, 2.528, 9.058], [4.293, 2.818, 7.066], [5.098, 4.702, 1.694], [1.908, 8.291, 3.574], [5.256, 2.257, 4.109], [4.099, 6.289, 6.177], [1.251, 7.098, 7.639], [3.831, 7.517, 4.119]]}}, "run_times": ["melt and quenches on learned NEPs in LAMMPS, and an anneal on PET-MAD-S 1.6, 6 runs (122 to 125 atoms): 5,010 to 6,117 s each on 4 vCPUs (AMD EPYC, Intel Xeon).", "r²SCAN+rVV10 relaxation in VASP, 6 runs (122 to 125 atoms): 322 to 1,045 s each on 16 vCPUs (AMD EPYC, Intel Xeon).", "r²SCAN response to a field in VASP, 3 runs (122 to 125 atoms): 443 to 796 s each on 16 vCPUs (AMD EPYC).", "r²SCAN+rVV10 force constants in VASP, with no result, 2 runs: 301 to 605 s each on 16 vCPUs (AMD EPYC, Intel Xeon).", "r²SCAN+rVV10 elastic constants in VASP, with no result, 2 runs: 299 to 592 s each on 16 vCPUs (AMD EPYC).", "HSE06 levels in VASP, 4 runs (122 to 125 atoms): 62 to 99 s each on 16 vCPUs (AMD EPYC, Intel Xeon).", "r²SCAN optical spectrum in VASP, 4 runs (122 to 125 atoms): 214 to 327 s each on 16 vCPUs (AMD EPYC, Intel Xeon).", "r²SCAN+rVV10 force constants in VASP (122 atoms): 728 s on 16 vCPUs (AMD EPYC).", "r²SCAN+rVV10 elastic constants in VASP, 4 runs (122 to 125 atoms): 736 to 1,736 s each on 16 vCPUs (AMD EPYC, Intel Xeon).", "r²SCAN response to a field in VASP, with no result: 72 s on 16 vCPUs (AMD EPYC)."]}